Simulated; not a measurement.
{"formula": "HgAsP", "space_group": "P3m1", "property": "Raman spectrum", "method": {"name": "harmonic modes at Γ, from force constants by displacements in r²SCAN+rVV10, and Born charges and Raman tensors by perturbation theory in r²SCAN, with Placzek's formula for a powder's areas at 532 nm and 300 K, off resonance", "program": "The DFT code, with our own scripts for the modes, their symmetries and their areas", "known_error": "In our tests on 40 insulators, half of 110 measured Raman lines were met within 1.4%, and nine in ten within 7%; the line of largest area was the one that is measured strongest in 8 of 10 crystals (whose spectra we took from memory), and no efficiency was set against a measured one."}, "notes": ["Strongest means of largest area. Widths aren't calculated, and a narrow line may stand taller.", "Only a few kinds of bond are examined in naming a mode's motion, so it may also stretch others.", "Polar modes are given at their transverse frequencies, with only the Raman area that is scattered within about 15 cm⁻¹ of those. Their longitudinal and oblique waves scatter at other frequencies, and are left out of the lines, the total and the shares.", "Stability away from Γ wasn't calculated.", "The values leave out spin–orbit coupling.", "The remaining notes are on the crystal's structure and ground state.", "Without spin–orbit coupling, a narrow gap in r²SCAN+rVV10 of a compound of Sb, Te, Hg or Tl can be too wide as well as too narrow."], "caution": "Some of these results are doubtful; see the notes after them.", "structure": {"cell": {"a": 3.414, "c": 7.417}, "sites": [["Hg", "1a", 0, 0, 0], ["As", "1b", "1/3", "2/3", 0.4239], ["P", "1c", "2/3", "1/3", 0.6001]], "relaxed_in": "r²SCAN+rVV10", "starting_structure": "a calculated one from the Alexandria database"}, "values": {"lines_allowed_by_symmetry": 4, "strongest_line_cm-1": 340, "strongest_line_percent_of_area": 51, "strongest_line_efficiency_1e-9_per_cm_per_sr": 13000, "total_efficiency_1e-9_per_cm_per_sr": 25000, "lines": [{"frequency_cm-1": 15, "symmetry": "E", "area_percent_of_strongest": null, "kinetic_energy_and_motion": "As 46%, Hg 35%, P 19%"}, {"frequency_cm-1": 46, "symmetry": "A1", "area_percent_of_strongest": null, "kinetic_energy_and_motion": "As 46%, Hg 35%, P 19%"}, {"frequency_cm-1": 340, "symmetry": "E", "area_percent_of_strongest": 100, "kinetic_energy_and_motion": "P 71%, As 29%; stretches As–P"}, {"frequency_cm-1": 429, "symmetry": "A1", "area_percent_of_strongest": 95, "kinetic_energy_and_motion": "P 71%, As 29%; stretches As–P"}], "optical_modes_by_where_symmetry_allows_them": {"Raman and infrared": "2A1 + 2E"}, "mean_electronic_permittivity": 13.65}, "ground_state": {"method": "r²SCAN+rVV10", "program": "dft", "energy_above_hull_meV_per_atom": 66, "magnetic_order": "none"}, "notes_on_the_results": {"notes": ["Its lines under 50 cm⁻¹ aren't counted among the strongest, in the shares or in the efficiencies. They lie close to the laser's own line, and their areas go nearly as the inverse square of an unsure frequency. As calculated, and in percent of the strongest line above 50 cm⁻¹, those areas are 8 at 15 and 9 at 46 cm⁻¹.", "The line at 429 cm⁻¹ is 95% as strong as the strongest, so a small error could make them change places.", "With a least direct gap of only 1.11 eV in r²SCAN+rVV10, the Raman strengths are rough, and in our test a gap of 1.2 eV gave ZnO the wrong strongest line. They grow fast as a gap narrows, so any error in the gap shows in them, and a laser of 2.33 eV that is near the real gap, or above it, gives other strengths, by resonance.", "The lowest frequency is too near zero to tell whether the crystal would distort, since for such a vibration a real one under 20 cm⁻¹ can't be told from an imaginary one."]}, "run_times": {"this_property": ["r²SCAN+rVV10 finite-difference Γ-point phonons with their ground state (3 atoms, 405 k-points): 14 s on 16 vCPUs (AMD EPYC).", "r²SCAN DFPT permittivity and Born charges with their ground state (3 atoms, 405 k-points, 1,944-point k-mesh for the density and further k-points of its own for the field's response): 2.4 min on 4 vCPUs (AMD EPYC).", "r²SCAN DFPT Raman tensors and χ⁽²⁾ with their ground state (3 atoms, 147 k-points, 864-point k-mesh for the density and further k-points of its own for the field's response): 2.3 min on 16 vCPUs (Intel Xeon).", "Together these used 50 vCPU-minutes."]}}